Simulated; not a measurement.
{"formula": "MgCdZn2S4", "space_group": "I-42m", "property": "Bader charges", "method": {"name": "r²SCAN, with Bader's analysis of the density", "program": "our DFT code", "known_error": "In our tests on over 100 crystals, our DFT code's and VASP's mean charges of an element differed by 0.01 e in the median, and by about 0.3 e at most, in perchlorates, where our DFT code's match a calculation with all the electrons."}, "notes": ["A Bader charge is not an oxidation state: in a salt it's usually smaller, and in an alloy it also counts how the atoms share the space.", "Our own script averages the atoms' charges, and gives any maximum of the density on a bond between two like atoms of a non-metal or metalloid to those atoms.", "The remaining notes are on the crystal's structure and ground state.", "The gap in r²SCAN is typically 20 to 30% too narrow, by our tests."], "structure": {"cell": {"a": 5.55, "c": 11.26}, "sites": [["Mg", "2a", 0, 0, 0], ["Cd", "2b", 0, 0, 0.5], ["Zn", "4d", 0, 0.5, 0.25], ["S", "8i", 0.2425, 0.2425, 0.1347]], "relaxed_in": "r²SCAN", "starting_structure": "a calculated one from the Alexandria database"}, "values": {"mean_charges_e": {"Mg": 1.67, "Cd": 0.92, "Zn": 0.97, "S": -1.13}, "mean_basin_volumes_Å3": {"Mg": 6.3, "Cd": 20.1, "Zn": 13.5, "S": 30.0}}, "ground_state": {"method": "r²SCAN", "program": "our DFT code", "energy_above_hull_meV_per_atom": 25, "magnetic_order": "none"}, "run_times": {"this_property": ["Our DFT code, r²SCAN single point with Bader charges (8 atoms, 245 k-points): 6 s on 4 vCPUs (AMD EPYC)."]}}